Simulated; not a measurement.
{"formula": "LuC2", "space_group": "I4/mmm", "property": "the formation energy and the cohesive energy", "method": {"name": "the RPA on formation and cohesion, starting from the crystal as relaxed in r²SCAN", "program": "VASP 6.6.1", "as_run": ["VASP calculated the energy by the RPA, with exact exchange, on r²SCAN's orbitals, for the structure that r²SCAN relaxed, and moved no atom."], "by_quantity": ["formation energy, cohesive energy: RPA"], "in_general": "Exact exchange plus correlation in the random-phase approximation (RPA), on r²SCAN's orbitals, for the relaxed crystal, its elements and most free atoms, without vibrations. It takes metals and magnets. In our tests it missed 41 measured formation enthalpies by 0.05 eV per atom on average, and r²SCAN by 0.07. Twelve light insulators' cohesive energies were 0.1 to 0.4 eV per atom below the measurements in Goldzak et al. (2022). VASP gives the exchange and correlation energies. In a second check, our DFT code repeats them for the crystal and most elements, but no free atom. Our own scripts combine and extrapolate runs with several cutoffs, k-meshes, boxes and frozen cores.", "caveats": ["The error is judged from the changes with the k-mesh and from tests against a second program. The cohesive energy's error also has an allowance for the free atoms, which is largest, and partly a guess, for an open d shell. Both errors leave out the RPA's own error.", "The RPA's orbitals, r²SCAN's and not PBEsol's, were chosen here partly because they matched measured energies and volumes slightly better, in tests that may have included this crystal."]}, "notes": ["VASP calculated the energy by the RPA, with exact exchange, on r²SCAN's orbitals, for the structure that r²SCAN relaxed, and moved no atom.", "The error is judged from the changes with the k-mesh and from tests against a second program. The cohesive energy's error also has an allowance for the free atoms, which is largest, and partly a guess, for an open d shell. Both errors leave out the RPA's own error. The calculations went as far as 216 k-points for LuC₂, with reduced cutoffs on the finest mesh."], "caution": "Some of these results are doubtful; see the notes after them.", "structure": {"cell": {"a": 3.557, "c": 6.021}, "sites": [["Lu", "2a", 0, 0, 0], ["C", "4e", 0, 0, 0.3922]], "relaxed_in": "r²SCAN", "starting_structure": "a calculated one from the Materials Project"}, "values": {"formation_energy_by_the_RPA_in_eV_per_atom": -0.22, "cohesive_energy_by_the_RPA_in_eV_per_atom": 6.31}, "notes_on_the_results": {"notes": ["Formation energy by the RPA: −0.22 ± 0.14 eV per atom, from hcp Lu (space group P6_3/mmc) and graphite (space group P6_3/mmc), whose energies were found beforehand. VASP has no atomic dataset made for the empty states of Lu, and the error has a rough allowance for that. In our tests VASP's RPA bound LuS 0.27 eV per atom more weakly than is measured, where r²SCAN missed by 0.09, and it bound LuN and LuH₂ 0.13 and 0.08 more weakly than our DFT code's did. Solid Lu and C are as r²SCAN+rVV10 relaxed them.", "r²SCAN itself gives a formation energy of −0.312 eV per atom. From the RPA's forms of the elements, without the false moments that it gives metallic Lu, it would give about −0.32.", "Cohesive energy by the RPA: 6.31 ± 0.17 eV per atom, from free atoms, without zero-point motion. For comparison, it gives 4.1 ± 0.5 for hcp Lu and 7.10 for graphite, in eV per atom.", "r²SCAN itself gives a cohesive energy of 6.83 eV per atom. On the same structure as the RPA, exact exchange alone gives 4.3 eV per atom. All of these leave out spin–orbit coupling, which lowers a free atom of Lu, whose shell is open. That alone would make a measured cohesive energy lower."], "on_the_method": {"caveats": ["VASP has no atomic dataset made for the empty states of Lu, and the error has a rough allowance for that. In our tests VASP's RPA bound LuS 0.27 eV per atom more weakly than is measured, where r²SCAN missed by 0.09, and it bound LuN and LuH₂ 0.13 and 0.08 more weakly than our DFT code's did."], "uncertainty_of_the_calculation": {"formation energy": "0.14 eV per atom", "cohesive energy": "0.17 eV per atom"}}}, "run_times": {"this_calculation": ["Choice of k-meshes: 1 s on 4 vCPUs (AMD EPYC).", "VASP, r²SCAN ground state (3 atoms, 18×18×18 k-mesh): 90 s on 16 vCPUs (Intel Xeon).", "VASP, RPA@r²SCAN total energy with its ground state (3 atoms, 3×3×3 k-mesh, 540 eV cutoff, all bands, 360 eV response cutoff): 3.4 min on 16 vCPUs (AMD EPYC).", "VASP, RPA@r²SCAN total energy at reduced cutoffs with its ground state, 2 runs (3 atoms, 400 eV cutoff, bands to 220 eV, 150 eV response cutoff): 38 s (3×3×3 k-mesh) and 81 s (4×4×4 k-mesh) on 16 vCPUs (Intel Xeon).", "VASP, RPA@r²SCAN total energy at reduced cutoffs with its ground state (3 atoms, 6×6×6 k-mesh, 400 eV cutoff, bands to 220 eV, 150 eV response cutoff): 6.3 min on 32 vCPUs (AMD EPYC).", "Together these used 5.2 vCPU-hours."]}}